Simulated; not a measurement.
{"formula": "InSe", "space_group": "P-6m2", "property": "large polarons", "method": {"name": "r²SCAN+rVV10, by Fröhlich's model and Feynman's solution of it, from the band masses, the Born charges and the vibrations at Γ, with the response to a field in r²SCAN", "program": "dft", "known_error": "In our tests on six simple semiconductors and halides, the electrons' coupling lay within 20% of the value that follows from measurements in five (listed by Devreese, arXiv:cond-mat/0004497) and was half of it in CuCl (whose measured phonon we took from memory), and holes, edges of d or f bands and compounds of Pb, Bi or Po weren't tested."}, "notes": ["Spin–orbit coupling is left out. Where an edge is made of the levels of In or Se, other than s levels, it can change that carrier's mass severalfold, and the other values change with the mass.", "Masses are in electron masses, at the polar phonons' energy from each band edge, and α is the Fröhlich coupling. The model leaves out short-range forces, which can trap a carrier whatever its α."], "caution": "Some of these results are doubtful; see the notes after them.", "values": {"electron_frohlich_coupling": 0.276, "electron_polaron_binding_meV": 7.0, "electron_polaron_mass_m_e": 0.12, "hole_frohlich_coupling": 0.574, "hole_polaron_binding_meV": 15, "hole_polaron_mass_m_e": 0.29, "mean_longitudinal_polar_phonon_meV": 25}, "structure": {"cell": {"a": 4.019, "c": 16.835}, "sites": [["In", "2g", 0, 0, 0.0827], ["In", "2h", "1/3", "2/3", 0.4173], ["Se", "2g", 0, 0, 0.342], ["Se", "2i", "2/3", "1/3", 0.158]], "relaxed_in": "r²SCAN+rVV10", "starting_structure": "a calculated one from the Materials Project"}, "ground_state": {"method": "r²SCAN+rVV10", "program": "dft", "energy_above_hull_meV_per_atom": 0, "magnetic_order": "none"}, "notes_on_the_results": {"notes": ["ε∞ is 7.23 and ε₀ is 9.69, and 1/ε∞ − 1/ε₀, as a mean over directions, is 0.0343. The longitudinal polar modes that screen most lie at about 26 meV.", "Electrons, at Γ: the conductivity mass is 0.12, and α uses ⟨√m⟩² = 0.12. Summed over the polar modes, α is 0.28, and with a mean phonon of 25 meV the length √(ħ/2mω) is 36.2 Å. The polaron is bound by 7.0 meV, and its mass is 0.12.", "Holes, at Γ: the conductivity mass is 0.25, and α uses ⟨√m⟩² = 0.43. Summed over the polar modes, α is 0.57, and with a mean phonon of 25 meV the length √(ħ/2mω) is 18.7 Å. The polaron is bound by 14.7 meV, and its mass is 0.29. With the band's anisotropy, the coupling adds to the polaron's mass, to first order, as α = 0.90 would in a round band. By direction and band, the masses run from about 0.078 to 1.7 or more, so one mass stands for them only roughly.", "Each band within 0.12 eV of an edge is calculated out to 0.4 Å⁻¹ from it, and interpolated smoothly between the calculated directions. The conductivity mass is from the carriers' mean squared speed in those bands, by Boltzmann's weights. Their kT is set to two fifths of the phonons' energy, so that a parabolic band's current would be carried at that energy.", "For the coupling and the range of masses, a band is taken as a parabola in each direction, which understates α and the polaron's mass where it flattens further out. Where it doesn't reach the phonons' energy, the parabola is fitted where it comes nearest to that, and is rough. In the coupling, a split-off band counts by its Boltzmann factor at 300 K, or is left out if it's over 0.04 eV away and flat in some direction. A polaron's mass is the conductivity mass times the factor that Feynman's whole solution gives for the ellipsoid that best fits its band.", "The lowest vibration at Γ, at 18 cm⁻¹, is too near zero to tell whether the crystal would distort.", "With so narrow a calculated gap, ε∞ and a light band's mass can be far off, and the polarons' values with them.", "The remaining notes are on the crystal's structure and ground state.", "At its size, the gap in r²SCAN+rVV10 is typically 20 to 40% too narrow, by our tests, and can be under half the real one."]}, "run_times": {"this_property": ["r²SCAN+rVV10 finite-difference Γ-point phonons with their ground state (8 atoms, 243 k-points): 84 s on 16 vCPUs (AMD EPYC).", "r²SCAN DFPT permittivity and Born charges with their ground state (8 atoms, 243 k-points, 2,904-point k-mesh for the field's response in a reduced basis): 12 min on 16 vCPUs (Intel Xeon).", "r²SCAN+rVV10 single point with band energies (8 atoms, 128 k-points, bands at 42 k-points): 26 s on 4 vCPUs (AMD EPYC).", "Together these used 3.5 vCPU-hours."]}}